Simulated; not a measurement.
{"formula": "SrRhCu2", "space_group": "Pmmn", "property": "optical response and colour of a metal", "method": {"name": "r²SCAN", "program": "dft", "known_error": "In our tests on 21 metals, its reflectance near 633 nm missed the measured one by 4 percentage points in the median, but by 19 to 28 in copper, TiN and AuAl₂, and in an earlier test by 38 in VN."}, "notes": ["The spectrum is that of independent particles, without local fields or spin–orbit coupling. The free electrons' damping isn't calculated, but taken as 0.1 eV. The transitions between bands are smeared by 0.1 eV, and their lifetimes, which would smooth peaks and dips, are left out.", "A reflectance is a flat surface's at normal incidence, and the colour is that of its mirror reflection in daylight. They and ε are means over polarisations. The film is free-standing and has that mean ε, and the sunlight is AM1.5G. The sphere is far smaller than the wavelength, and a value for a range is a mean over photon energy.", "r²SCAN puts the filled d bands of Cu too high, so any transitions from them begin too low, in a true metal by some tenths of an eV.", "The lowest plasmon is taken as the first energy at which ε₁ rises through zero with an ε₂ under 2, or under 5 if that zero is sharp. The strongest peak of energy loss can lie far higher."], "caution": "The crystal's structure or ground state is in some doubt; see the notes after the results.", "structure": {"origin_choice": 2, "cell": {"a": 4.22, "b": 6.75, "c": 5.577}, "sites": [["Sr", "2a", 0.25, 0.25, 0.113], ["Rh", "2b", 0.25, 0.75, 0.3564], ["Cu", "4e", 0.25, 0.0594, 0.5985]], "relaxed_in": "r²SCAN", "starting_structure": "a calculated one from the Alexandria database"}, "values": {"unscreened_plasma_energy_of_free_electrons_eV": 3.43, "least_unscreened_plasma_energy_over_polarisations_eV": 1.95, "polarisation_of_plasmon_and_onset": "along b", "lowest_plasmon_eV": 6.72, "interband_onset_eV": null, "reflectance_percent": {"450 nm": 52, "550 nm": 54, "633 nm": 51, "650 nm": 51}, "permittivity_at_633_nm": {"ε1": 0.28, "ε2": 19}, "interband_ε2": {"0.5 eV": 35, "0.75 eV": 36, "1 eV": 26, "1.25 eV": 21, "1.5 eV": 17, "2 eV": 19, "3 eV": 10, "5 eV": 3.9}, "colour_CIELAB": {"L*": 78, "a*": -2, "b*": 1, "C*": 2}, "sunlight_absorbed_by_an_opaque_piece_percent": 46, "daylight_through_a_10_nm_film_percent": 27, "width_of_hyperbolic_range_eV": 0.0, "absorption_of_a_small_sphere_in_water_um2_per_um3": {"400 to 700 nm": 17, "700 to 1350 nm": 6.0}, "mean_interband_ε2_from_800_to_2500_nm": 27}, "ground_state": {"method": "r²SCAN", "program": "dft", "energy_above_hull_meV_per_atom": 53, "magnetic_order": "none"}, "notes_on_the_results": {"notes": ["The free electrons' plasma energy is 3.43 eV (3.9 along a, 4.1 along b and 1.9 along c). The plasmon is given for light polarised along b, where the crystal conducts best. That polarisation's ε₁ first rises through zero at 0.61 eV, but with an ε₂ of 38 that is too damped to count as a plasmon. The lowest zero that is sharp, or has little loss, is the plasmon at 6.72 eV. By axis, the lowest plasmons are: 6.74 eV along a, 6.72 eV (a zero at 0.61 eV is too damped) along b and none under 8 eV (a zero at 0.39 eV is too damped) along c.", "Up to 8 eV, the mean ε₂ of the transitions between bands has a local peak of 39 at 0.6 eV. For light polarised along b, the ε₂ of the transitions between bands is already over 1 at 0.3 eV, the lowest energy that is looked at, so no onset is given. A clear window, in which it stays under 1 just above the plasmon, is looked for only where the plasmon lies under 5 eV.", "At 633 nm, by axis, ε is −2.9 + 23i along a, −2.5 + 22i along b and 6.2 + 12i along c. Depending on the polarisation, it reflects 58% along a, 57% along b and 39% along c, a contrast of 19 points.", "The absorption of a small sphere of it in water has no strong, clear peak between 0.5 and 5 eV, but rises to 125 μm² per μm³ by 5 eV. The sphere's plasmon needs ε₁ near −3.5 and a small ε₂.", "From 0.40 eV to 4.21 eV, ε₁ is negative for one polarisation and positive for another, and that is the widest of several such stretches. But to count as hyperbolic it has to be larger in size than ε₂ in both, and no such range is 0.05 eV wide. Within that stretch it comes nearest at 0.47 eV, where ε is −5.8 + 92i along a, −33 + 34i along b and 7.2 + 8.0i along c.", "The remaining notes are on the crystal's structure and ground state.", "Another structure of this formula, one from Alexandria in space group R-3m, lies 13 meV per atom below the crystal."]}, "run_times": {"this_property": ["r²SCAN single point with independent-particle optics (8 atoms, 400 k-points, 200-point k-mesh for the optics, 133 bands, k·p interpolation between the k-points): 3.2 min on 4 vCPUs (Intel Xeon)."]}}